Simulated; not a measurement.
{"formula": "Tl5AuCl8", "space_group": "I-4", "property": "Mössbauer parameters", "of": {"nucleus": "197Au"}, "method": {"name": "r²SCAN+rVV10", "program": "dft", "known_error": "Those of linear gold(I) were 11 to 38% too small, and those of square-planar gold(III) up to 1.9 mm/s off, most of all where the measured one is near zero."}, "notes": ["Spin–orbit coupling is left out, which can move the gradients at and beside Tl and Au. In our tests it moved some heavy elements' by next to nothing, and Bi's in Bi₂Se₃ by over half."], "caution": "The crystal's structure or ground state is in some doubt; see the notes after the results.", "structure": {"cell": {"a": 8.954, "c": 10.059}, "sites": [["Tl", "2a", 0, 0, 0], ["Tl", "8g", 0.1019, 0.255, 0.6018], ["Au", "2c", 0, 0.5, 0.25], ["Cl", "8g", 0.0599, 0.2492, 0.2539], ["Cl", "8g", 0.0702, 0.311, 0.8959]], "relaxed_in": "r²SCAN+rVV10", "starting_structure": "a calculated one from the Alexandria database"}, "values": {"sites": {"Au": {"isomer_shift_mm_per_s": null, "quadrupole_splitting_mm_per_s": 0.17, "Vzz_1e21_V_per_m2": 1.59, "asymmetry": 0, "Vzz_axis": "along c"}}}, "ground_state": {"method": "r²SCAN+rVV10", "program": "dft", "energy_above_hull_meV_per_atom": 47, "magnetic_order": "none"}, "notes_on_the_results": {"notes": ["The parameters are for atoms at rest. Velocities are for the γ ray of 77.3 keV. The splitting has the sign of eQVzz, for the ground level's tabulated quadrupole moment Q of +547 mb (Stone, IAEA, INDC(NDS)-0833, 2021).", "At Au the isomer shift comes out as +0.37 mm/s.", "By Löwdin's projections in the DFT code, Au's d orbitals hold 9.24 electrons, and dxy + dx²−y² − (dxz + dyz)/2 − dz² is −0.59, with z along the axis of Vzz. These counts move charge from anions to cations, so they compare only between sites with like neighbours, and to about 0.03 electron. A positive imbalance makes Vzz more positive, but uneven p orbitals, which aren't counted, often outweigh it.", "The isomer shift is against a source in Pt, from the density at the nucleus by a straight line that is fitted to the measured shifts of 12 sites. It misses those by nearly a fifth of their range, so the shift isn't given as a value.", "The remaining notes are on the crystal's structure and ground state.", "In our tests on compounds of Rh, Ir, Pd, Pt or Au with oxygen or a halogen, so narrow a gap in r²SCAN+rVV10 was typically 45 to 65% narrower than HSE06's, which may itself be too wide."]}, "run_times": {"this_property": ["r²SCAN+rVV10 single point with electric field gradients (14 atoms, 108 k-points): 26 s on 4 vCPUs (Intel Xeon).", "r²SCAN+rVV10 single point (14 atoms, 108 k-points): 43 s on 4 vCPUs (Intel Xeon).", "Together these used 4.6 vCPU-minutes."]}}